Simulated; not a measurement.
{"formula": "FeAl6", "space_group": "Cmcm", "property": "surface energy and work function", "of": {"face": "(0 0 1)", "terminations": ["half a plane of Al, with 2 Al at 0.86 Å beneath it as cut", "half a plane of Al, with FeAl2 at 1.32 Å beneath it as cut"]}, "method": {"name": "r²SCAN on a slab", "program": "dft", "known_error": "In our r²SCAN tests, work functions were 0.2 eV too low on average and up to 0.7 (37 faces of 16 crystals), and five elements' mean surface energies within 21% of measurement; compounds' are untested."}, "notes": ["The slab has no spin, so any moment that Fe would take up at the face is left out.", "The surface stress is rough: in our test on one face of a metal, it went from 0.8 to 1.9 N/m with the mesh and the thickness.", "The cut leaves half of one plane on each side, and a face that ends in a whole plane can have very different values.", "The cut breaks 38.2 Al–Al (2.55 to 2.95 Å) and 10.6 Fe–Al (2.40 to 2.55 Å) bonds per nm², for the two new faces together.", "The slab's two sides differ, so its energy and stress are their means, and any pair of numbers is in the order of the terminations.", "The slab is bare and stoichiometric. A learned potential (PET-OMat) chose its cut and starting positions, from which r²SCAN relaxed it, with its middle held. A reconstruction may have been missed, and no other thickness was tried.", "The remaining notes are on the crystal's structure and ground state.", "r²SCAN puts the magnetic metals Cr, Fe and Co too low in energy beside many of their compounds, so one that has been made can seem unstable, most of all where that element is among its competing phases."], "structure": {"cell": {"a": 7.378, "b": 6.392, "c": 8.706}, "sites": [["Fe", "4c", 0, 0.0388, 0.25], ["Al", "8e", 0.1767, 0, 0], ["Al", "8f", 0, 0.353, 0.0988], ["Al", "8g", 0.1819, 0.7088, 0.25]], "relaxed_in": "r²SCAN", "starting_structure": "a calculated one from the Materials Project", "slab": {"atoms": 56, "thickness_A": 17.4, "surface_cell": {"a": 6.39, "b": 7.38, "gamma": 90.0}}}, "values": {"mean_surface_energy_J_per_m2": 1.42, "work_function_eV": [4.26, 4.39], "mean_tensile_surface_stress_averaged_over_directions_N_per_m": 1.9, "outer_atoms_move_out_from_slab_middle_A": [{"Al": -0.54}, {"Al": -0.11}]}, "ground_state": {"method": "r²SCAN", "program": "dft", "energy_above_hull_meV_per_atom": 6, "magnetic_order": "none"}, "notes_on_the_results": {"notes": ["Another cut of this face gives 1.35 J/m², as the mean of its two sides.", "Another cut of this face gives 1.43 J/m²."]}, "run_times": {"this_property": ["The learned potential PET-OMat, first guess at the structure, which DFT may not use (14 atoms): 10 s on 4 vCPUs (AMD EPYC).", "The learned potential PET-OMat, screening and relaxations of candidate slabs, 3 runs (at most 112 atoms): from 48 s (1 face) to 5.3 min (12 faces) on 16 vCPUs (AMD EPYC), summing to 7.3 min.", "r²SCAN relaxation in a fixed cell, 6 runs (cell with vacuum): from 54 s (28 atoms, 64 k-points, 4 steps) to 5.5 min (56 atoms, 32 k-points, 5 steps) on 16 vCPUs, summing to 17 min.", "r²SCAN single point, 11 runs: from 11 s (14 atoms, 1,152 k-points) to 3.2 min (56 atoms, 72 k-points, cell with vacuum) on 16 vCPUs, summing to 11 min.", "Together these used 9.4 vCPU-hours.", "These runs were for 6 cuts of its faces together."]}}